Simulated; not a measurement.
{"formula": "CsMn3O6", "space_group": "C2/m", "property": "refractive index and optical absorption", "method": {"name": "r²SCAN+U by independent particles, moved to HSE06's gap, without excitons, local fields, phonons or spin–orbit coupling", "program": "dft", "known_error": "We have no test on magnets, and in our tests on 54 other crystals with direct gaps over 1.2 eV, it missed the refractive index measured below the gap by 3% on average."}, "notes": ["The onsets share the error of HSE06's gap. In our tests on 44 magnetic insulators of 3d metals, HSE06 missed the measured gap, mostly an edge of absorption, by 0.7 eV on average, and was usually too wide.", "The remaining notes are on the crystal's structure and ground state.", "In our tests on oxides, the gap in r²SCAN with a U missed measured ones by 0.5 eV on average, and was about as often too wide as too narrow.", "r²SCAN+U can choose the wrong magnetic order, or give one to a crystal that really has none."], "caution": "Some of these results are doubtful; see the notes after them.", "values": {"refractive_index_at_long_wavelengths": 2.1, "electronic_permittivity": 4.4, "refractive_index_at_589_nm": 2.3, "refractive_index_at_589_nm_by_polarisation": {"nearly perpendicular to the ab plane": 1.89, "along b": 2.42, "at 4° from a": 2.55}, "birefringence_at_long_wavelengths": 0.421, "birefringence_at_589_nm": 0.658, "abbe_number": null, "onset_of_direct_absorption_at_1_per_μm_eV": 2.27, "onset_above_band_gap_eV": 0.1, "onset_of_direct_absorption_at_10_per_μm_eV": 2.63, "direct_absorption_at_589_nm_per_μm": 0, "efficiency_of_an_ideal_solar_cell_0.5_μm_thick_by_direct_absorption_percent": 15.2}, "structure": {"cell": {"a": 4.96, "b": 8.817, "c": 7.288, "beta": 103.25}, "sites": [["Cs", "2a", 0, 0, 0], ["Mn", "2d", 0, 0.5, 0.5], ["Mn", "4h", 0, 0.1687, 0.5], ["O", "4i", 0.2102, 0, 0.6339], ["O", "8j", 0.2238, 0.3221, 0.6415]], "relaxed_in": "r²SCAN+U (U = 1.7 eV on Mn)", "starting_structure": "a calculated one, made by putting other elements into a structure from the Materials Project or the Crystallography Open Database and relaxing it with the learned potential PET-OMat"}, "ground_state": {"method": "r²SCAN+U", "program": "dft", "energy_above_hull_meV_per_atom": 0, "magnetic_order": "antiferromagnetic"}, "notes_on_the_results": {"notes": ["Every transition is moved up by 1.19 eV, which makes the least direct gap 2.27 eV, as in HSE06. The band gap in HSE06 is 2.17 eV, and without phonons nothing is absorbed between the two.", "The transition across r²SCAN+U's least direct gap is forbidden or nearly so: its Kane energy 2|p|²/m is under 0.01 eV. The first transition at that point whose mean Kane energy is 1 eV or more lies 2.19 eV higher.", "Some polarisation reaches 1 per μm at 2.27 eV, but from 3.26 to 3.44 eV none does, and only at 4.03 eV do they all. The first polarisation lies along a and the last at 25° from c, 50° apart. In between, the strongest absorption falls back to 0.08 per μm, at 3.40 eV.", "Up to 9 eV, the mean ε₂, smoothed by 0.1 eV, has peaks of 2.3 at 3.0 eV, 4.5 at 5.0 eV, 4.6 at 5.7 eV and 6.0 at 6.5 eV.", "The mean index rises by 0.2388 from 656 to 486 nm, for an Abbe number of 5.5, which doesn't count, since the crystal absorbs at or near those wavelengths.", "Sunlight (AM1.5G) offers 11.2 mA/cm² above the band gap of 2.17 eV, of which a film 500 nm thick on a mirror, with no reflection at its front, absorbs 8.9 by direct transitions. With only the radiative loss of a perfect absorber with that gap, a film's efficiency would be 15.2%. That is as uncertain as the absorption near the edge.", "The shift exceeds the gap that it corrects, so the strength of the absorption near the edge is uncertain. Where that absorption is strong, the index is uncertain too, even at long wavelengths. In a magnet one shift for all transitions is crude, and those within an ion's own shell, which colour many such crystals, are missing.", "A weaker band lies below the main absorption, and the onset at 1 per μm may be either's."]}, "run_times": {"this_property": ["HSE06 single point with band energies (20 atoms, 36 k-points, bands at 10 k-points, spin-polarised): 2.1 min on 16 vCPUs (Intel Xeon).", "r²SCAN+U single point with independent-particle optics (20 atoms, 120 k-points, 30-point k-mesh for the optics, 185 bands, k·p interpolation between the k-points, spin-polarised): 2.2 min on 16 vCPUs (Intel Xeon).", "r²SCAN+U single point with independent-particle optics (20 atoms, 120 k-points, 1 k-point for the optics, 57 empty bands, spin-polarised): 33 s on 16 vCPUs (Intel Xeon).", "Together these used 78 vCPU-minutes."]}}